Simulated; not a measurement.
{"property": "formation energy and charge levels of a defect in a 2D semiconductor or insulator", "host": "monolayer GaS (GaSe type)", "formula": "GaS", "defect": "Ti on a site of S", "symbol": "Ti_S", "series": ["Atoms on a site of S, in monolayer GaS, with what is put in changing", "Monolayers with Ti on the site of an anion, with the host changing"], "method": "Plane-wave PAW DFT in our DFT code, on a free-standing monolayer that repeats only in its plane, with no symmetry and no vibrations. r²SCAN+rVV10 made 82 rough relaxations in a cell of 48 sites at one k-point, from different sites, remade bonds, random moves and net spins, and from the lowest neutral shapes among 120 relaxations in a learned potential. The search had no starts from the learned potential PET-MAD. In 3,051 other cases its starts gave a neutral form over 0.1 eV (4% of a typical gap) below the other first starts' in 1.0%, and such a form of another defect in 2.4%. That test covered only neutral states. r²SCAN+rVV10 relaxed the lowest few at each charge in the main cell of 144 sites at Γ, and HSE06, which has no dispersion here, relaxed the lowest few of those, and each charge's shape at the next. r²SCAN+rVV10 also tried HSE06's lowest. rev-vdW-DF2 relaxed only r²SCAN+rVV10's lowest, or failing that HSE06's. Each of these three functionals has its own lattice, which is held. Forces were brought under 0.025 eV/Å. The charges from −2 to +2 were tried. The screened hybrid is a single point on HSE06's structure. It is r²SCAN with a share of exact exchange that follows the sheet's calculated screening, from 15% at short range to 100% at long range. Spin–orbit coupling is only in the values that name it, which are single points with any moment along the normal. Each listed charge's lowest state in the main cell was tested by our DFT code's search for lower electronic states. A charged cell is corrected to a lone defect by our own form of the dielectric-slab correction (after Komsa and others, Phys. Rev. X 4, 031044), with r²SCAN+rVV10's static polarisabilities and the far atoms' potentials. The large cell has 256 sites.", "lab_check_and_known_error": "This kind missed its lab check for levels, sites and ionisation energies, and passed it for the type of doping. The levels were measured by tunnelling in Mo and W dichalcogenides on substrates, while these sheets are free, and are themselves uncertain by 0.1 to 0.35 eV. With spin–orbit shifts added, HSE06's one-electron levels missed 21 measured depths by 0.30 eV on average (14% of the gap, against a mark of 10%), mostly by being shallower, and ordered 87% of clearly different pairs rightly. Its charge transition levels missed 12 by 0.29 eV (15%), the screened hybrid's by 0.27 (14%), and both ordered only 55% rightly. HSE06 had the measured type of doping in 24 of 26 cases, and the site, shape or spin in 10 of 14, some of them measured on thicker crystals, and two hosts' ionisation energies missed by 3% on average. Before doubtful measurements were set aside those were 25 of 29, 10 of 15 and, for three hosts, 6%. No formation energy was checked against a measurement. In r²SCAN+rVV10, and mostly in Mo and W dichalcogenides, a cell about twice as large moved formation energies and levels by 0.02 eV on average (under 1% of the mean energy or gap), though a shallow carrier's can move by 0.2. In that functional VASP repeated 49 formation energies to 0.02 eV on average (0.7% of their mean size), and 99 levels to under 0.01 eV (0.3% of the gap). In 59 cases from across this kind, a search with three times the starts found an HSE06 state that was over 0.1 eV lower (4% of a typical gap) at 10 of 195 charges, by up to 0.85 eV, though at none in a Mo or W dichalcogenide.", "definitions": "A defect counts as named while its guests stay near their sites and no other atom leaves its own by most of a bond. Other defects of the same atoms, such as swaps, weren't searched in full. Charge transition levels are thermodynamic, between the lowest shapes and spins found at each charge, and include the weakly screened energy of charging a sheet in vacuum. Of the band gaps, only the screened hybrid's and G₀W₀'s have that energy too, so a level just beyond another method's edge (a negative depth) can be inside a free sheet's gap. The screened hybrid's depths can be a few tenths of an eV too large, as its gap is mostly wider than G₀W₀'s and lacks spin–orbit coupling. A substrate or a dielectric would narrow the gap, and make donors and acceptors shallower. A carrier spreads over the cell if its mean weight on the outer half of the atoms is over 60% of that on all. A charge that is only such a carrier isn't counted, and a method that doesn't hold a charge has no value for its levels. A defect that is positive at mid-gap acts as a donor, and one that is negative as an acceptor, while a neutral one may still be a deep trap. There two charges are given where a level lies within 0.1 eV, and a neutral defect's spread carrier counts as given up. The screening length is 2π times the in-plane polarisability. One-electron levels are Kohn–Sham eigenvalues above that method's valence band, aligned by the far atoms with no charge correction. They're among the ten bands on either side of the last filled one, less those that spread over the cell. Without spin or spin–orbit coupling each holds two electrons. HSE06's solid reservoirs have r²SCAN+rVV10's cells, which are scaled to its own minimum unless they hold layers, chains or molecules. In a limit that is rich in one of the host's elements, the monolayer sets the other's, and no further compound is considered. A method in which the monolayer is unstable against its elements has no such limits. Heights count from the bent sheet, and nearest atoms are in Å from the defect's middle, with z along the normal. Moments are Hirshfeld's. A small v is a vacancy.", "notes": ["In HSE06 and r²SCAN+rVV10 neutral Ti_S is metastable, since the same atoms are lower as another defect, which is described at the end. No barrier between them was calculated, and no other neutral value is of that form.", "In r²SCAN+rVV10 the level to the charge -2 lies well inside the conduction band, and isn't listed."], "host_values": {"lattice_constants_Å": {"HSE06": [3.598], "r²SCAN+rVV10": [3.577], "rev-vdW-DF2": [3.61]}, "bonds_in_HSE06_Å": {"Ga–S": [2.33], "Ga–Ga": [2.46]}, "band_gap_eV": {"HSE06": 3.24, "screened hybrid": 4.29, "r²SCAN+rVV10": 2.81, "rev-vdW-DF2": 2.43, "r²SCAN+rVV10 with spin–orbit coupling": 2.8, "G₀W₀ from r²SCAN, on HSE06's structure": 4.25}, "valence_band_from_the_vacuum_eV": {"HSE06": -6.78, "screened hybrid": -7.34, "r²SCAN+rVV10": -6.49, "rev-vdW-DF2": -6.45, "r²SCAN+rVV10 with spin–orbit coupling": -6.49}, "static_screening_length_in_r²SCAN+rVV10_Å": 32.8, "carriers_trapped_by_the_perfect_sheet": {"about": "In the same cells and methods, the sheet with no defect was searched for a pair of holes or of electrons that traps itself, from joined atoms and broken bonds, and in HSE06 for a single carrier, from a few distortions. A positive depth means that they are lower trapped than in the band, and a negative one that the state is metastable. No barrier to trapping was calculated, and none of this was checked against a measurement.", "states": [{"carriers": "two electrons", "structure_in_HSE06": "Of the host's atoms, these have drawn together: Ga–Ga from 4.36 to 2.71 Å. Of the host's atoms, these have drawn apart: Ga–S from 2.33 to 3.26 Å and Ga–S from 2.33 to 3.27 Å.", "transition": "(0/-2)", "below_the_conduction_band_eV": {"HSE06": -0.64, "screened hybrid": -0.13, "r²SCAN+rVV10": -0.77}}, {"carriers": "a hole", "structure_in_HSE06": "No bond is made or broken. The largest moment is 0.12 μB, on Ga.", "transition": "(+1/0)", "above_the_valence_band_eV": {"HSE06": -0.27, "screened hybrid": 0.25}}, {"carriers": "two holes", "structure_in_HSE06": "Of the host's atoms, these have drawn apart: Ga–Ga from 2.46 to 4.32 Å.", "transition": "(+2/0)", "above_the_valence_band_eV": {"HSE06": -0.43, "screened hybrid": 0.01, "r²SCAN+rVV10": -0.83}}]}, "formation_energy_eV_per_formula_unit": {"HSE06": -1.55, "r²SCAN+rVV10": -1.46, "rev-vdW-DF2": -1.28}}, "formation_energy_when_neutral_eV": {"caution": "Some of these results are doubtful; see the notes after them.", "from hcp Ti and α-S": {"HSE06": 4.0, "r²SCAN+rVV10": 4.3, "rev-vdW-DF2": 4.22, "r²SCAN+rVV10 in the large cell": 4.31}, "on the two limits": "They are lower bounds, since a guest's own compounds with the host's elements may form first, which can raise them by several eV.", "Ga-rich, with Ti from hcp Ti": {"HSE06": 2.45, "r²SCAN+rVV10": 2.84, "rev-vdW-DF2": 2.94}, "S-rich, with Ti from hcp Ti": {"HSE06": 4.0, "r²SCAN+rVV10": 4.3, "rev-vdW-DF2": 4.22}, "notes_on_the_results": {"caution": ["At the charge 0 the same atoms were 0.3 eV lower as another defect, in HSE06, which isn't counted."]}}, "charge_with_the_Fermi_level_at_mid_gap": {"HSE06": "0", "screened hybrid": "0", "r²SCAN+rVV10": "0", "rev-vdW-DF2": "0"}, "charges_stable_within_the_gap": {"HSE06": [1, 0, -1], "screened hybrid": [1, 0, -1]}, "charge_transition_levels": [{"transition": "(+2/+1)", "caution": "Some of these results are doubtful; see the notes after them.", "from_the_vacuum_eV": {"HSE06": -7.39, "screened hybrid": -7.42, "r²SCAN+rVV10": -7.36, "rev-vdW-DF2": -7.38, "r²SCAN+rVV10 with spin–orbit coupling": -7.36, "r²SCAN+rVV10 in the large cell": -7.37}, "above_the_valence_band_eV": {"HSE06": -0.61, "screened hybrid": -0.08, "r²SCAN+rVV10": -0.87, "rev-vdW-DF2": -0.93, "r²SCAN+rVV10 with spin–orbit coupling": -0.87, "r²SCAN+rVV10 in the large cell": -0.87}, "below_the_conduction_band_eV": {"HSE06": 3.85, "screened hybrid": 4.37, "r²SCAN+rVV10": 3.67, "rev-vdW-DF2": 3.36, "r²SCAN+rVV10 with spin–orbit coupling": 3.67, "r²SCAN+rVV10 in the large cell": 3.68}, "notes_on_the_results": {"caution": ["In HSE06 and the screened hybrid the perfect sheet's own level for trapped holes is deeper than this one or within 0.2 eV of it, so in this step the defect holds them little better, if at all. At the charge +2 the same atoms were 0.6 eV lower as another defect, in HSE06, which isn't counted."]}}, {"transition": "(+1/0)", "caution": "Some of these results are doubtful; see the notes after them.", "from_the_vacuum_eV": {"HSE06": -5.73, "screened hybrid": -5.79, "r²SCAN+rVV10": -5.79, "rev-vdW-DF2": -6.0, "r²SCAN+rVV10 with spin–orbit coupling": -5.79, "r²SCAN+rVV10 in the large cell": -5.81}, "above_the_valence_band_eV": {"HSE06": 1.04, "screened hybrid": 1.54, "r²SCAN+rVV10": 0.7, "rev-vdW-DF2": 0.44, "r²SCAN+rVV10 with spin–orbit coupling": 0.7, "r²SCAN+rVV10 in the large cell": 0.68}, "below_the_conduction_band_eV": {"HSE06": 2.19, "screened hybrid": 2.75, "r²SCAN+rVV10": 2.1, "rev-vdW-DF2": 1.98, "r²SCAN+rVV10 with spin–orbit coupling": 2.1, "r²SCAN+rVV10 in the large cell": 2.12}, "notes_on_the_results": {"caution": ["At the charge 0 the same atoms were 0.3 eV lower as another defect, in HSE06, which isn't counted."]}}, {"transition": "(0/-1)", "caution": "Some of these results are doubtful; see the notes after them.", "from_the_vacuum_eV": {"HSE06": -4.15, "screened hybrid": -4.17, "r²SCAN+rVV10": -4.23, "rev-vdW-DF2": -4.62, "r²SCAN+rVV10 with spin–orbit coupling": -4.23, "r²SCAN+rVV10 in the large cell": -4.23}, "above_the_valence_band_eV": {"HSE06": 2.62, "screened hybrid": 3.17, "r²SCAN+rVV10": 2.27, "rev-vdW-DF2": 1.83, "r²SCAN+rVV10 with spin–orbit coupling": 2.26, "r²SCAN+rVV10 in the large cell": 2.26}, "below_the_conduction_band_eV": {"HSE06": 0.62, "screened hybrid": 1.12, "r²SCAN+rVV10": 0.54, "rev-vdW-DF2": 0.6, "r²SCAN+rVV10 with spin–orbit coupling": 0.54, "r²SCAN+rVV10 in the large cell": 0.55}, "notes_on_the_results": {"caution": ["At the charge 0 the same atoms were 0.3 eV lower as another defect, in HSE06, which isn't counted."]}}], "agreement_of_the_methods": "HSE06, r²SCAN+rVV10 and rev-vdW-DF2 agree on the sign of the formation energy from the elements, and span 0.30 eV, or 7% of the largest. HSE06, screened hybrid, r²SCAN+rVV10 and rev-vdW-DF2 agree on its charge at mid-gap. From the vacuum, the 4 functionals' (+2/+1) levels span 0.06 eV, or 2% of HSE06's gap. From the vacuum, the 4 functionals' (+1/0) levels span 0.27 eV, or 8% of HSE06's gap. From the vacuum, the 4 functionals' (0/-1) levels span 0.47 eV, or 15% of HSE06's gap.", "states": [{"charge": 2, "method": "HSE06", "net_spin_μB": 4, "structure": "One Ti lies 0.57 Å outwards and 1.11 Å sideways from a site of S, with 2 S at 2.59 Å and 3 Ga at 2.72 (×2) and 3.31 Å. The sheet bends by 0.2 Å across the cell.", "largest_moments_μB": ["Ti 2.36", "Ga 0.25", "Ga 0.25", "Ga 0.23", "Ga 0.10", "S 0.08", "S 0.08"], "Bader_charges_e": ["Ti +1.06"], "one_electron_levels_in_the_gap_eV": {"HSE06": ["2.74: up, empty, 47% on Ga, 29% on Ti, 24% on S", "2.79: up, empty, 52% on Ga, 25% on S, 23% on Ti", "2.83: up, empty, 58% on Ti, 23% on Ga, 18% on S", "2.89: up, empty, 51% on Ga, 32% on S, 17% on Ti", "2.93: up, empty, 38% on Ga, 37% on Ti, 25% on S", "3.09: up, empty, 50% on Ga, 33% on S, 17% on Ti", "0.83: down, empty, 56% on Ga, 33% on S, 11% on Ti", "1.97: down, empty, 56% on Ga, 25% on S, 19% on Ti", "2.39: down, empty, 55% on Ga, 27% on S, 18% on Ti", "3.06: down, empty, 57% on Ga, 37% on S, 6% on Ti"], "r²SCAN+rVV10 with spin–orbit coupling": ["0.26: filled", "0.34: empty", "1.28: empty", "1.73: empty", "1.88: empty", "2.14: empty", "2.27: empty", "2.33: empty", "2.48: empty", "2.59 (×2): empty", "2.62: empty", "2.65: empty", "2.73 (×2): empty", "2.79: empty"]}, "charge_correction_eV": 3.26, "nearest_atoms": ["Ti 0.48 -0.28 2.72", "Ga -2.07 1.19 1.22", "S 1.23 -2.69 2.19", "S 2.95 0.28 2.19", "Ga -0.63 -1.95 0.89", "Ga 1.37 1.52 0.89", "Ga 3.13 -1.81 1.09", "S -2.21 3.31 2.20", "S -3.97 0.26 2.20", "S -2.27 -2.84 2.21", "S 1.33 3.38 2.21"]}, {"charge": 1, "method": "HSE06", "net_spin_μB": 3, "structure": "One Ti lies 0.70 Å outwards and 1.12 Å sideways from a site of S, with 2 S at 2.59 Å and 3 Ga at 2.68 (×2) and 3.22 Å. Around a taken site of S, Ga–Ga has closed from 3.60 to 3.11 Å (×2). The sheet bends by 0.2 Å across the cell.", "largest_moments_μB": ["Ti 2.19", "Ga 0.17", "Ga 0.17", "S 0.08", "S 0.08", "Ga 0.06"], "Bader_charges_e": ["Ti +1.09"], "one_electron_levels_in_the_gap_eV": {"HSE06": ["0.04: up, filled, 59% on Ti, 26% on S, 15% on Ga", "0.08: up, filled, 42% on Ti, 31% on Ga, 27% on S", "0.19: up, filled, 36% on Ti, 34% on S, 30% on Ga", "2.89 (×2): up, empty, 44% on Ga, 30% on Ti, 26% on S", "3.06 (×2): up, empty, 54% on Ga, 32% on S, 16% on Ti", "3.11: up, empty, 38% on Ti, 37% on Ga, 25% on S", "0.23: down, filled, 48% on Ga, 46% on S, 7% on Ti", "1.86: down, empty, 56% on Ga, 27% on S, 17% on Ti", "2.50: down, empty, 54% on Ga, 28% on S, 18% on Ti"], "r²SCAN+rVV10 with spin–orbit coupling": ["0.16: filled", "0.29: filled", "0.51: filled", "1.32: empty", "1.93: empty", "2.16: empty", "2.32: empty", "2.40: empty", "2.48: empty", "2.61: empty"]}, "charge_correction_eV": 0.86, "nearest_atoms": ["Ti 0.49 -0.28 2.86", "Ga -1.91 1.11 1.22", "Ga 1.16 1.44 0.92", "Ga -0.67 -1.73 0.92", "S 2.92 0.29 2.18", "S 1.21 -2.68 2.18", "S -3.93 0.25 2.22", "S -2.19 3.28 2.22", "Ga 3.11 -1.80 1.11", "S -2.27 -2.83 2.20", "S 1.31 3.38 2.20"], "next_states_found": [{"higher_by_eV": {"HSE06": 0.15}, "net_spin_μB": 1, "structure": "One Ti lies 0.56 Å outwards and 1.25 Å sideways from a site of S, with 2 S at 2.48 Å and 4 Ga at 2.60 (×2), 3.26 and 3.33 Å. Around a taken site of S, Ga–Ga has closed from 3.60 to 2.99 Å and Ga–Ga has closed from 3.60 to 3.02 Å."}]}, {"charge": 0, "method": "HSE06", "net_spin_μB": 2, "structure": "One Ti lies 0.55 Å outwards and 1.13 Å sideways from a site of S, with 2 S at 2.56 Å and 3 Ga at 2.58 (×2) and 2.94 Å. Around a taken site of S, Ga–Ga has closed from 3.60 to 2.85 Å (×2).", "largest_moments_μB": ["Ti 1.78", "S 0.06", "S 0.05"], "Bader_charges_e": ["Ti +1.14"], "one_electron_levels_in_the_gap_eV": {"HSE06": ["0.24: up, filled, 54% on S, 40% on Ga, 7% on Ti", "0.39: up, filled, 73% on Ti, 14% on S, 13% on Ga", "0.45: up, filled, 67% on Ti, 17% on S, 16% on Ga", "0.56: up, filled, 41% on Ga, 34% on Ti, 25% on S", "3.04: up, empty, 53% on Ga, 30% on S, 17% on Ti", "3.10: up, empty, 44% on Ga, 29% on S, 27% on Ti", "0.31: down, filled, 51% on S, 45% on Ga", "1.01: down, filled, 53% on Ga, 28% on S, 19% on Ti", "2.68: down, empty, 52% on Ga, 28% on S, 19% on Ti"], "r²SCAN+rVV10 with spin–orbit coupling": ["0.22: filled", "0.29: filled", "0.48: filled", "0.63: filled", "0.89: filled", "0.94: filled", "2.12: empty", "2.51 (×2): empty", "2.70: empty", "2.74: empty"]}, "nearest_atoms": ["Ti 0.49 -0.28 2.75", "Ga -1.73 1.00 1.30", "Ga -0.82 -1.68 1.01", "Ga 1.05 1.55 1.01", "S 2.93 0.30 2.21", "S 1.20 -2.68 2.21", "Ga 3.07 -1.78 1.13", "S -2.17 3.27 2.25", "S -3.92 0.24 2.25"]}, {"charge": -1, "method": "HSE06", "net_spin_μB": 1, "structure": "One Ti lies 0.55 Å outwards and 1.10 Å sideways from a site of S, with 3 Ga at 2.52 (×2) and 2.73 Å and 2 S at 2.62 Å. Around a taken site of S, Ga–Ga has closed from 3.60 to 2.89 Å (×2).", "largest_moments_μB": ["Ti 1.23", "Ga -0.08"], "Bader_charges_e": ["Ti +1.12"], "one_electron_levels_in_the_gap_eV": {"HSE06": ["0.13: up, filled, 64% on S, 36% on Ga", "0.56: up, filled, 48% on S, 46% on Ga, 6% on Ti", "0.87: up, filled, 80% on Ti, 11% on S, 8% on Ga", "0.93: up, filled, 42% on Ga, 34% on Ti, 24% on S", "1.10: up, filled, 49% on Ti, 32% on Ga, 19% on S", "3.23: up, empty, 48% on Ga, 31% on S, 20% on Ti", "0.13: down, filled, 64% on S, 36% on Ga", "0.56: down, filled, 49% on S, 47% on Ga, 5% on Ti", "1.20: down, filled, 51% on Ga, 27% on S, 22% on Ti", "1.70: down, filled, 49% on Ga, 26% on Ti, 25% on S"], "r²SCAN+rVV10 with spin–orbit coupling": ["0.13 (×2): filled", "0.51 (×2): filled", "0.89: filled", "1.10: filled", "1.19: filled", "1.45: filled", "1.59: filled", "2.74: empty"]}, "charge_correction_eV": 0.72, "nearest_atoms": ["Ti 0.00 0.55 2.77", "Ga 0.00 -1.94 1.65", "Ga -1.76 0.25 0.99", "Ga 1.76 0.25 0.99", "S -1.70 2.49 2.30", "S 1.71 2.49 2.30", "Ga 0.00 3.58 1.17", "S -1.82 -3.59 2.33", "S 1.82 -3.59 2.33"]}], "the_same_neutral_atoms_as_another_defect": {"lower_by_eV": {"HSE06": 0.34, "r²SCAN+rVV10": 0.55}, "method": "HSE06", "net_spin_μB": 0, "structure": "One Ga lies 1.16 Å outwards and 0.41 Å sideways from a site of S, with 1 Ti at 2.72 Å and 2 Ga at 2.81 Å. One Ti lies 0.30 Å outwards and 0.54 Å sideways from a site of Ga, with 2 S at 2.36 Å and 4 Ga at 2.70, 2.72 and 2.84 (×2) Å. Those two sites are 2.34 Å apart."}, "run_times": ["r²SCAN+rVV10 single point in our DFT code (48 atoms): 14 s on 4 vCPUs (AMD EPYC).", "r²SCAN+rVV10 rough relaxations of the search, up to eight in turn, in our DFT code, 20 runs (48 atoms): 81 to 3,331 s each on 4 vCPUs (AMD EPYC 9755).", "relaxations with a learned potential, and not DFT (48 atoms): 4 s on one shared H100.", "r²SCAN+rVV10 single point in our DFT code, 6 runs (144 atoms): 38 to 251 s each on 16 vCPUs (AMD EPYC, AMD EPYC 9755).", "r²SCAN+rVV10 relaxation in our DFT code, 10 runs (144 atoms): 153 to 641 s each on 16 vCPUs (AMD EPYC 9755, Intel Xeon 6975P-C).", "HSE06 single point in our DFT code (144 atoms): 14 s on one H200.", "HSE06 relaxation in our DFT code, 14 runs (144 atoms): 18 to 55 s each on one H100.", "r²SCAN+rVV10 search for a lower electronic state in our DFT code, 5 runs (144 atoms): 397 to 839 s each on 16 vCPUs (AMD EPYC 9755).", "HSE06 search for a lower electronic state in our DFT code, 5 runs (144 atoms): 38 to 63 s each on one H100.", "screened hybrid single point in our DFT code (144 atoms): 35 s on one H200.", "screened hybrid single point with a search for a lower electronic state in our DFT code, 4 runs (144 atoms): 132 to 139 s each on one H100.", "rev-vdW-DF2 single point in our DFT code (144 atoms): 43 s on 16 vCPUs (AMD EPYC).", "rev-vdW-DF2 relaxation with a search for a lower electronic state in our DFT code, 4 runs (144 atoms): 389 to 435 s each on 16 vCPUs (AMD EPYC 9755).", "r²SCAN+rVV10 spin–orbit single point in our DFT code (144 atoms): 12 s on one H200.", "r²SCAN+rVV10 spin–orbit single point with a search for a lower electronic state in our DFT code, 4 runs (144 atoms): 45 to 84 s each on one H100.", "r²SCAN+rVV10 single point in our DFT code (256 atoms): 74 s on 32 vCPUs (AMD EPYC).", "r²SCAN+rVV10 relaxation in our DFT code, 4 runs (256 atoms): 24 to 28 s each on one H100."]}